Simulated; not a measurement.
{"formula": "YMgAu2", "space_group": "Fm-3m", "property": "plasma frequency and Fermi velocity", "method": {"name": "r²SCAN", "program": "The DFT code and BoltzTraP2 26.3.1", "known_error": "In our tests on 28 metals, its plasma frequencies missed the measured ones by 13% in the median and were mostly too high, most of all in the magnets Fe and FeSn, at 1.7 and 2.6 times the measured."}, "notes": ["BoltzTraP2 interpolated the bands from 560 irreducible k-points. The sums over the Fermi surface are at 300 K, without spin–orbit coupling. The plasma frequency is Drude's, unscreened. All electrons are taken to have one mean free path λ, which isn't calculated. Correlations that make electrons heavier are left out."], "caution": "The crystal's structure or ground state is in some doubt; see the notes after the results.", "values": {"plasma_frequency_eV": 6.74, "rms_fermi_velocity_1e5_m_per_s": 8.67, "resistivity_times_mean_free_path_1e-16_ohm_m2": 9.71}, "structure": {"cell": {"a": 6.897}, "sites": [["Y", "4a", 0, 0, 0], ["Mg", "4b", 0.5, 0.5, 0.5], ["Au", "8c", 0.25, 0.25, 0.25]], "relaxed_in": "r²SCAN", "starting_structure": "a calculated one from the Materials Project"}, "ground_state": {"method": "r²SCAN", "program": "dft", "energy_above_hull_meV_per_atom": 9, "magnetic_order": "none"}, "notes_on_the_results": {"notes": ["On their own k-mesh, these sums have 0.47 states per eV and atom at the Fermi level.", "The remaining notes are on the crystal's structure and ground state.", "The crystal lies 9 meV per atom above another structure of this formula, one from OQMD in space group P6_3/mmc."]}, "run_times": {"this_property": ["r²SCAN single point with band energies, 7 runs (4 atoms, 8×8×8 k-mesh): from 7 s (bands at 45 k-points) to 13 s (bands at 320 k-points) on 4 vCPUs (AMD EPYC), summing to 68 s.", "BoltzTraP2, band interpolation and Boltzmann transport, 4 runs (4 atoms, 4 bands): from 10 s (220 irreducible k-points) to 13 s (45 irreducible k-points) on 4 vCPUs (AMD EPYC), summing to 46 s.", "Together these used 7.6 vCPU-minutes."]}}